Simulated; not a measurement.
{"material": "amorphous Ta₂O₅", "defect": "O vacancy", "method": "These results are calculated by density functional theory, in the hybrid HSE06 unless a key names another functional. The film is modelled by 6 periodic cells, with no surface, which were chosen from 8 for a low energy and a wide gap. First the learned potential PET-MAD-S 1.6 quenched them from the melt at about 70 K/ps, with springs to keep hot anions from pairing. r²SCAN then aged each by keeping whichever of over 100 local disturbances lowered it, and r²SCAN+rVV10 relaxed it to zero stress. Plain r²SCAN then relaxed its atoms once more. Each site is a random O atom of a cell. The film only relaxes about the defect, and isn't melted or annealed with it. The search can move the defect by a bond or more, and to another place at each charge. Our plane-wave PAW DFT code relaxed each charge at fixed volume and spin, first in r²SCAN (500 eV) from distorted starts and from the neighbouring charges' structures, and then in HSE06 (450 eV) from the best of those, at Γ. Spin–orbit coupling and zero-point motion are left out. Charged cells have Kumagai and Oba's correction, and vertical levels that of Gake et al., both in our own code, with the film's dielectric constants from perturbation theory in r²SCAN, at Γ in one to three of its cells.", "known_error": "In our tests, mostly on vacancies, H and main-group guests in oxides and nitrides, a site's thermodynamic level in HSE06 moved by 0.05 eV in VASP at the same structures (root mean square), by 0.2 in a cell four times as large, and by 0.2 with 60% more starts, which moved a mean of six sites by 0.1. Most hardly moved, and a few by 1 eV or more. Those starts moved HSE06's vertical levels by 0.4 eV, and formation energies in both HSE06 and r²SCAN by 0.2, apart from two sites in Si₃N₄. Where we compared them, HSE06's gaps of such cells lay from about 1.5 eV under measured ones (SiO₂ and AlN) to about 1 over (Nb₂O₅), so whether a level near an edge is in a real film's gap isn't settled.", "check_against_measurements": "In HSE06, eleven vertical levels in amorphous oxides were 0.9 eV from measured absorption, photoemission and detrapping energies (root mean square), which misses our bar of 0.6, though an absorption also has the attraction that these leave out. The error in a change was 1.2 eV, against 2.1 for predicting none. HSE06's thermodynamic levels in two silicate glasses failed against redox potentials in melts: under 80% of pairs were in order, and changes were worse than predicting none. A melt compensates each charge and these cells don't, and the errors follow the defect's charge, by about 1 eV for each unit.", "definitions": "A level is the Fermi level at which two relaxed charges are equal in energy, whatever barrier lies between them. A vertical level keeps the atoms of its first charge, and has no attraction between electron and hole. Each method's edges are its own highest filled and lowest empty levels of the same cell with nothing added. They can be tail states, and they and the film's own traps can lie on the miscoordinated atoms that a fast quench leaves. U is the level at which a charge gains an electron less that at which it loses one. It is given only at sites where every carrier is on or beside the defect, so its mean needn't be the difference of the mean levels. A carrier counts as spread if under about half of it lies in a sphere of 15 atoms' volume. So small a cell can't hold a shallow, hydrogen-like state. A state with no unpaired electron is spin-restricted. Each method has its own state of each charge, which is the lowest that it found, except that one with a spread carrier has to be 0.7 eV lower to count, and one with a carrier trapped elsewhere 0.5 eV. Charges that weren't tried can be lower, as the film itself can trap further carriers. A bond is any contact within 0.45 Å of the covalent radii's sum that no third atom bridges at over 80°. Formation energies have the Fermi level at the method's own valence edge, and exchange atoms with O₂ molecules. They leave out what the glass itself gained, where undoing the defect shows a gain. That as first relaxed is of the vacancy where it was made, with no search. An atom's spin or share is that in its Voronoi cell.", "charges_tried": ["+2", "+1", "0", "−1", "−2"], "site": "1 of 12", "place_angstrom": [7.25, 4.32, 3.04], "bonds_of_the_O_that_was_there_in_r2scan": "Ta at 1.81, Ta at 2.02 Å", "the_host_cells_atoms_by_number_of_bonds_in_r2scan": {"O": {"2": 53, "3": 22}, "Ta": {"5": 9, "6": 20, "7": 1}}, "structure_before_relaxing_made_from_the_r2scan_host": {"lattice_angstrom": [[11.413, -0.349, -0.217], [-0.349, 11.32, 0.13], [-0.217, 0.13, 11.125]], "positions_angstrom": {"O1": [8.39, 8.03, 9.64], "O2": [5.21, 3.06, 1.51], "O3": [7.69, 10.3, 8.72], "O4": [4.25, 1.83, 8.13], "O5": [6.27, 1.08, 4.28], "O6": [5.85, 6.81, 9.1], "O7": [4.13, 5.44, 6.31], "O8": [10.69, 1.02, 4.06], "O9": [8.63, 0.53, 6.04], "O10": [5.92, 9.08, 10.5], "O11": [3.2, 9.25, 10.87], "O12": [-0.06, 3.34, 7.17], "O13": [9.57, 10.36, 0.02], "O14": [6.86, 10.73, 1.04], "O15": [0.57, 10.47, 2.25], "O16": [1.5, 1.7, 1.94], "O17": [8.65, 8.27, 1.44], "O18": [6.28, 3.87, 9.94], "O19": [6.14, 5.51, 0.68], "O20": [3.11, 7.39, 8.04], "O21": [9.28, 5.94, 2.8], "O22": [1.87, -0.03, 10.65], "O23": [9.98, 3.54, 9.46], "O24": [9.88, 3.52, 2.8], "O25": [8.43, 2.85, 4.96], "O26": [3.79, 1.83, 3.54], "O27": [4.26, 0.06, 5.82], "O28": [0.79, 9.4, 8.11], "O29": [2.76, 4.32, 2.14], "O30": [4.85, 0.27, 10.2], "O31": [7.99, 2.65, 7.74], "O32": [5.07, 8.6, 1.82], "O33": [8.62, 4.3, 0.26], "O34": [10.56, 4.83, 5.13], "O35": [10.38, 7.06, 7.51], "O36": [-0.1, 9.56, 10.89], "O37": [4.64, -0.11, 1.82], "O38": [7.36, 7.9, 7.12], "O39": [9.51, 7.58, 5.26], "O40": [2.03, 5.76, 4.74], "O41": [10.84, 8.05, 3.03], "O42": [1.51, 5.67, 7.2], "O43": [3.31, 2.27, -0.01], "O44": [3.38, 6.04, 10.67], "O45": [-0.06, 10.22, 5.11], "O46": [5.37, 9.81, 4.08], "O47": [7.79, 2.05, 1.37], "O48": [1.08, 4.5, 9.56], "O49": [0.58, 5.94, 2.25], "O50": [5.66, 3.14, 6.14], "O51": [4.26, 6.37, 3.05], "O52": [8.23, 5.36, 8.29], "O53": [10.3, 0.76, 1.53], "O54": [6.51, 0.71, 7.27], "O55": [1.75, 1.97, 8.68], "O56": [1.31, 8.18, 5.63], "O57": [0.87, 3.44, 4.14], "O58": [4.16, 7.89, 5.22], "O59": [0.0, 1.75, 10.65], "O60": [-0.08, 3.71, 1.16], "O61": [7.08, 7.5, 3.71], "O62": [2.76, 10.75, 8.67], "O63": [1.24, 7.51, 9.92], "O64": [10.34, 6.47, 0.13], "O65": [8.16, 1.45, 9.95], "O66": [2.15, 7.98, 2.87], "O67": [8.76, 9.84, 3.85], "O68": [7.89, 5.47, 5.55], "O69": [9.85, 9.88, 6.76], "O70": [5.2, 9.53, 7.87], "O71": [10.32, 0.97, 8.2], "O72": [2.59, 10.44, 4.03], "O73": [3.85, 4.58, 8.75], "O74": [2.52, 3.27, 6.22], "Ta75": [1.1, 9.34, 3.69], "Ta76": [3.37, 2.61, 1.91], "Ta77": [4.61, 0.02, 3.74], "Ta78": [1.64, 9.44, 9.86], "Ta79": [-0.04, 2.52, 2.77], "Ta80": [3.16, 1.22, 9.7], "Ta81": [8.88, 4.51, 4.22], "Ta82": [5.29, 7.96, 3.55], "Ta83": [5.01, 10.03, 0.52], "Ta84": [5.13, 5.49, 10.12], "Ta85": [-0.27, 8.85, 6.7], "Ta86": [9.63, 10.88, 5.09], "Ta87": [9.72, 8.22, -0.1], "Ta88": [4.08, 3.7, 7.03], "Ta89": [6.92, 3.82, 1.33], "Ta90": [2.92, 6.97, 6.23], "Ta91": [0.11, 2.85, 9.08], "Ta92": [0.8, 4.33, 5.88], "Ta93": [10.36, 4.92, 1.32], "Ta94": [4.39, 11.24, 7.65], "Ta95": [8.16, 3.8, 9.28], "Ta96": [2.38, 6.06, 2.94], "Ta97": [8.63, 6.63, 6.84], "Ta98": [8.56, 0.57, 0.56], "Ta99": [8.53, 0.69, 8.09], "Ta100": [6.61, 8.67, 8.83], "Ta101": [0.32, 0.05, 0.55], "Ta102": [9.0, 7.9, 3.32], "Ta103": [2.12, 6.02, 9.21], "Ta104": [7.01, 1.89, 5.72]}}, "gap_in_hse06_ev": 4.85, "gap_in_r2scan_ev": 3.75, "levels": [{"charges": "+2/+1", "above_valence_edge_in_hse06_ev": 4.17, "below_conduction_edge_in_hse06_ev": 0.69, "above_valence_edge_in_r2scan_ev": 3.32}, {"charges": "+1/0", "above_valence_edge_in_hse06_ev": 4.22, "below_conduction_edge_in_hse06_ev": 0.63, "above_valence_edge_in_r2scan_ev": 3.42}, {"charges": "0/−1", "above_valence_edge_in_hse06_ev": 4.56, "below_conduction_edge_in_hse06_ev": 0.3, "above_valence_edge_in_r2scan_ev": 3.79}, {"charges": "−1/−2", "above_valence_edge_in_hse06_ev": 4.75, "below_conduction_edge_in_hse06_ev": 0.1, "above_valence_edge_in_r2scan_ev": 3.97}], "vertical_levels": [{"from_charge": "+2", "to_charge": "+1", "above_valence_edge_in_hse06_ev": 4.74, "below_conduction_edge_in_hse06_ev": 0.11}, {"from_charge": "+1", "to_charge": "+2", "above_valence_edge_in_hse06_ev": 3.23, "below_conduction_edge_in_hse06_ev": 1.62}, {"from_charge": "+1", "to_charge": "0", "above_valence_edge_in_hse06_ev": 4.91, "below_conduction_edge_in_hse06_ev": -0.05, "notes_on_hse06": ["Here it lies within the conduction band."]}, {"from_charge": "0", "to_charge": "+1", "above_valence_edge_in_hse06_ev": 3.35, "below_conduction_edge_in_hse06_ev": 1.51}, {"from_charge": "−1", "to_charge": "0", "above_valence_edge_in_hse06_ev": 3.6, "below_conduction_edge_in_hse06_ev": 1.25}, {"from_charge": "−2", "to_charge": "−1", "above_valence_edge_in_hse06_ev": 3.05, "below_conduction_edge_in_hse06_ev": 1.8}], "u_by_charge_in_hse06_ev": {"+1": 0.06, "0": 0.33, "−1": 0.19}, "neutral_formation_energy_as_first_relaxed_in_hse06_ev": 5.69, "neutral_formation_energy_as_first_relaxed_in_r2scan_ev": 5.9, "states_in_hse06": [{"charge": "+2", "unpaired_electrons": 0, "lowest_of_the_charges_tried_at_fermi_levels": "below 4.17 eV", "formation_energy_in_hse06_ev": -3.58, "formation_energy_in_r2scan_ev": -1.76, "correction_included_in_hse06_ev": 0.11, "O_atoms_that_moved_over_1.2_angstrom_and_may_have_moved_the_defect": 3, "unpaired_electrons_tried_in_either_method": [0], "starts": {"HSE06": 1, "r²SCAN": 7}, "largest_force_ev_per_angstrom": 0.048, "relaxed_positions_of_atoms_that_moved_over_0.15_angstrom": {"O2": [5.27, 2.99, 1.68], "O8": [10.79, 0.92, 4.25], "O16": [1.39, 1.81, 1.93], "O18": [6.39, 3.89, 10.11], "O21": [7.41, 4.38, 2.91], "O24": [9.39, 5.98, 2.81], "O25": [8.45, 2.75, 4.8], "O26": [3.69, 1.66, 3.59], "O29": [2.9, 4.2, 2.27], "O33": [8.75, 4.42, 0.28], "O41": [10.69, 8.19, 2.94], "O49": [0.66, 5.41, 1.82], "O51": [4.09, 6.45, 2.91], "O59": [-0.02, 1.9, 10.74], "O60": [-1.29, 3.83, 2.79], "O64": [10.42, 6.73, 0.28], "O66": [1.77, 7.8, 2.76], "O67": [8.64, 9.85, 3.97], "O72": [2.65, 10.17, 3.96], "O73": [4.03, 4.5, 8.73], "Ta79": [-0.06, 2.37, 3.06], "Ta86": [9.59, 10.79, 5.23], "Ta87": [9.65, 8.43, -0.03], "Ta93": [10.22, 5.18, 1.31], "Ta96": [2.29, 5.96, 2.86], "Ta102": [8.89, 8.0, 3.36]}}, {"charge": "+1", "unpaired_electrons": 1, "carriers": "on or beside the defect", "lowest_of_the_charges_tried_at_fermi_levels": "above 4.17 eV and below 4.22 eV", "formation_energy_in_hse06_ev": 0.58, "formation_energy_in_r2scan_ev": 1.57, "correction_included_in_hse06_ev": 0.0, "O_atoms_that_moved_over_1.2_angstrom_and_may_have_moved_the_defect": 3, "atoms_with_most_spin": [{"atom": "Ta93", "spin": 0.33, "from_where_the_vacancy_was_made_angstrom": 3.5, "bonds": "O at 1.89, O at 1.91, O at 1.93, O at 1.98, O at 2.13 Å"}, {"atom": "Ta81", "spin": 0.25, "from_where_the_vacancy_was_made_angstrom": 2.1, "bonds": "O at 1.89, O at 1.92, O at 1.93, O at 1.99, O at 2.11, O at 2.15 Å"}], "unpaired_electrons_tried_in_either_method": [1], "starts": {"HSE06": 1, "r²SCAN": 13}, "largest_force_ev_per_angstrom": 0.024, "relaxed_positions_of_atoms_that_moved_over_0.15_angstrom": {"O2": [5.26, 2.97, 1.64], "O8": [10.79, 0.91, 4.28], "O18": [6.35, 3.88, 10.08], "O21": [7.42, 4.34, 2.89], "O24": [9.31, 6.05, 2.77], "O26": [3.7, 1.69, 3.57], "O29": [2.88, 4.23, 2.22], "O34": [10.69, 4.76, 4.94], "O49": [0.64, 5.5, 1.9], "O51": [4.13, 6.44, 2.92], "O57": [0.99, 3.33, 4.22], "O59": [-0.02, 1.88, 10.73], "O60": [-1.27, 3.75, 2.77], "O64": [10.39, 6.68, 0.22], "O66": [1.86, 7.84, 2.78], "O68": [8.09, 5.36, 5.48], "O72": [2.64, 10.24, 3.99], "Ta79": [-0.03, 2.31, 3.07], "Ta81": [9.02, 4.42, 4.07], "Ta86": [9.59, 10.77, 5.25], "Ta87": [9.67, 8.38, -0.05], "Ta93": [10.2, 5.14, 1.32]}}, {"charge": "0", "unpaired_electrons": 0, "carriers": "on or beside the defect", "lowest_of_the_charges_tried_at_fermi_levels": "above 4.22 eV and below 4.56 eV", "formation_energy_in_hse06_ev": 4.8, "formation_energy_in_r2scan_ev": 4.99, "O_atoms_that_moved_over_1.2_angstrom_and_may_have_moved_the_defect": 3, "other_minima": [{"uncorrected_energy_over_this_in_hse06_ev": 0.2, "unpaired_electrons": 2, "carriers": "some away from the defect"}, {"uncorrected_energy_over_this_in_hse06_ev": 0.89, "unpaired_electrons": 0}], "unpaired_electrons_tried_in_either_method": [0, 2], "starts": {"HSE06": 3, "r²SCAN": 20}, "largest_force_ev_per_angstrom": 0.037, "relaxed_positions_of_atoms_that_moved_over_0.15_angstrom": {"O2": [5.25, 2.98, 1.66], "O8": [10.68, 0.88, 4.19], "O21": [7.44, 4.4, 2.85], "O24": [9.42, 6.01, 2.47], "O25": [8.38, 2.95, 4.82], "O26": [3.68, 1.69, 3.58], "O29": [2.87, 4.2, 2.26], "O34": [10.76, 4.81, 4.85], "O39": [9.57, 7.56, 5.39], "O41": [10.81, 8.0, 3.17], "O49": [0.7, 5.53, 1.81], "O51": [4.15, 6.42, 2.9], "O57": [0.97, 3.26, 4.23], "O60": [-1.23, 3.78, 2.67], "O64": [10.43, 6.58, -0.01], "O66": [1.91, 7.86, 2.79], "O67": [8.68, 9.68, 4.03], "O68": [8.17, 5.39, 5.6], "O72": [2.65, 10.25, 3.99], "Ta79": [-0.07, 2.31, 3.04], "Ta81": [9.06, 4.62, 4.02], "Ta86": [9.57, 10.71, 5.22], "Ta93": [10.28, 5.08, 1.11], "Ta102": [8.97, 7.69, 3.45]}}, {"charge": "−1", "unpaired_electrons": 1, "carriers": "on or beside the defect", "lowest_of_the_charges_tried_at_fermi_levels": "above 4.56 eV and below 4.75 eV", "formation_energy_in_hse06_ev": 9.36, "formation_energy_in_r2scan_ev": 8.78, "correction_included_in_hse06_ev": 0.12, "O_atoms_that_moved_over_1.2_angstrom_and_may_have_moved_the_defect": 3, "atoms_with_most_spin": [{"atom": "Ta93", "spin": 0.68, "from_where_the_vacancy_was_made_angstrom": 3.9, "bonds": "O at 1.90, O at 1.95, O at 1.99, O at 2.10, O at 2.19, O at 2.61 Å"}], "unpaired_electrons_tried_in_either_method": [1], "starts": {"HSE06": 1, "r²SCAN": 23}, "largest_force_ev_per_angstrom": 0.038, "relaxed_positions_of_atoms_that_moved_over_0.15_angstrom": {"O2": [5.25, 2.91, 1.68], "O8": [10.63, 0.87, 4.17], "O12": [-0.11, 3.48, 7.24], "O17": [8.77, 8.16, 1.42], "O18": [6.27, 3.89, 9.78], "O19": [6.03, 5.37, 0.67], "O21": [7.34, 4.41, 2.98], "O23": [10.04, 3.68, 9.78], "O24": [9.48, 5.8, 2.39], "O25": [8.39, 2.97, 4.83], "O26": [3.68, 1.66, 3.62], "O29": [2.89, 4.16, 2.32], "O34": [10.75, 4.81, 4.91], "O39": [9.6, 7.54, 5.37], "O41": [10.85, 7.93, 3.15], "O49": [0.77, 5.5, 1.72], "O51": [4.16, 6.4, 2.87], "O55": [1.72, 2.11, 8.78], "O57": [0.94, 3.22, 4.29], "O60": [-1.22, 3.77, 2.71], "O61": [7.02, 7.37, 3.61], "O64": [10.44, 6.55, -0.14], "O66": [1.94, 7.85, 2.78], "O67": [8.7, 9.61, 3.99], "O68": [8.14, 5.41, 5.61], "O72": [2.66, 10.23, 4.0], "Ta76": [3.41, 2.47, 1.98], "Ta79": [-0.09, 2.31, 3.04], "Ta81": [9.07, 4.69, 4.0], "Ta86": [9.54, 10.67, 5.17], "Ta93": [10.4, 4.89, 0.88], "Ta102": [9.01, 7.54, 3.36]}}, {"charge": "−2", "unpaired_electrons": 0, "carriers": "on or beside the defect", "lowest_of_the_charges_tried_at_fermi_levels": "above 4.75 eV", "formation_energy_in_hse06_ev": 14.11, "formation_energy_in_r2scan_ev": 12.75, "correction_included_in_hse06_ev": 0.31, "shortest_new_or_shortened_unbridged_contacts_between_the_films_cations": ["Ta81–Ta89 at 2.78 Å"], "unpaired_electrons_tried_in_either_method": [0], "starts": {"HSE06": 1, "r²SCAN": 22}, "largest_force_ev_per_angstrom": 0.026, "relaxed_positions_of_atoms_that_moved_over_0.15_angstrom": {"O2": [5.32, 3.12, 1.86], "O3": [7.78, 10.23, 8.56], "O10": [6.0, 9.12, 10.37], "O15": [0.75, 10.63, 2.24], "O16": [1.52, 1.91, 2.04], "O17": [8.48, 8.27, 1.4], "O18": [6.23, 3.95, 9.51], "O19": [6.14, 5.36, 0.59], "O21": [9.3, 6.08, 2.91], "O24": [9.91, 3.62, 3.06], "O25": [8.13, 2.96, 4.82], "O33": [8.55, 4.27, -0.01], "O34": [10.41, 5.07, 5.65], "O38": [7.59, 7.7, 7.14], "O39": [9.59, 7.73, 5.16], "O41": [10.73, 8.32, 2.74], "O43": [3.5, 2.19, 0.11], "O49": [0.45, 5.77, 2.31], "O50": [5.54, 3.06, 6.12], "O51": [4.1, 6.44, 3.04], "O52": [8.4, 5.29, 8.05], "O55": [1.84, 2.07, 8.83], "O57": [0.76, 3.54, 4.25], "O60": [-0.41, 3.61, 1.19], "O64": [10.24, 6.45, 0.25], "O66": [1.95, 7.93, 2.81], "O68": [7.8, 5.59, 5.21], "Ta76": [3.5, 2.66, 1.99], "Ta81": [8.37, 4.49, 3.72], "Ta83": [5.11, 9.94, 0.45], "Ta92": [0.58, 4.47, 5.94], "Ta93": [10.02, 4.82, 1.32], "Ta95": [8.15, 3.83, 9.1], "Ta96": [2.15, 6.01, 2.95], "Ta97": [8.86, 6.44, 6.52], "Ta100": [6.75, 8.59, 8.68]}}]}